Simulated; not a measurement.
{"formula": "Ti3O", "space_group": "P-31c", "property": "surface energy and work function", "of": {"face": "(0 0 0 1)", "termination": "half a plane of O, with 3 Ti at 1.26 Å beneath it as cut"}, "method": {"name": "r²SCAN on a slab", "program": "dft", "known_error": "In our r²SCAN tests, work functions were 0.2 eV too low on average and up to 0.7 (37 faces of 16 crystals), and five elements' mean surface energies within 21% of measurement; compounds' are untested."}, "notes": ["The surface stress is rough: in our test on one face of a metal, it went from 0.8 to 1.9 N/m with the mesh and the thickness.", "The cut leaves half of one plane on each side, and a face that ends in a whole plane can have very different values.", "The cut breaks 39.4 Ti–Ti (3.00 to 3.06 Å) and 26.3 Ti–O (2.11 Å) bonds per nm², for the two new faces together.", "The slab is bare and stoichiometric. A learned potential (PET-OMat) chose its cut and starting positions, from which r²SCAN relaxed it. A reconstruction may have been missed, and no other thickness was tried.", "The remaining notes are on the crystal's structure and ground state.", "A real form can lie above another if it is made at high pressure or temperature. DFT can also misrank two forms, as r²SCAN puts rutile above anatase, and hcp Co above bcc."], "caution": "The crystal's structure or ground state is in some doubt; see the notes after the results.", "values": {"surface_energy_J_per_m2": 1.98, "work_function_eV": 4.23, "tensile_surface_stress_averaged_over_directions_N_per_m": 0.5, "outer_atoms_move_out_from_slab_middle_A": {"O": -0.27}}, "structure": {"cell": {"a": 5.133, "c": 9.468}, "sites": [["Ti", "12i", -0.0067, 0.3272, 0.6174], ["O", "2a", 0, 0, 0.25], ["O", "2c", "1/3", "2/3", 0.25]], "relaxed_in": "r²SCAN", "starting_structure": "a measured one from the Crystallography Open Database", "slab": {"atoms": 64, "thickness_A": 18.9, "surface_cell": {"a": 5.13, "b": 8.89, "gamma": 90.0}}}, "ground_state": {"method": "r²SCAN", "program": "dft", "energy_above_hull_meV_per_atom": 6, "magnetic_order": "none"}, "notes_on_the_results": {"notes": ["Another cut of this face gives 1.97 J/m², as the mean of its two sides.", "The remaining notes are on the crystal's structure and ground state.", "The crystal lies 6 meV per atom above another structure of this formula, one from our own calculations in space group Cmmm."]}, "run_times": {"this_property": ["The learned potential PET-OMat, first guess at the structure, which DFT may not use (16 atoms): 8 s on 4 vCPUs (AMD EPYC).", "The learned potential PET-OMat, screening and relaxations of candidate slabs, 3 runs (at most 112 atoms): from 32 s (1 face) to 2.4 min (14 faces) on 16 vCPUs (Intel Xeon), summing to 3.8 min.", "r²SCAN relaxation in a fixed cell, 4 runs (cell with vacuum): from 1.7 min (32 atoms, 64 k-points, 5 steps) to 30 min (64 atoms, 40 k-points, 8 steps) on 16 vCPUs, summing to 48 min.", "r²SCAN single point, 8 runs: from 11 s (16 atoms, 847 k-points) to 6.1 min (64 atoms, 77 k-points, cell with vacuum) on 16 vCPUs (AMD EPYC), summing to 17 min.", "Together these used 18 vCPU-hours.", "These runs were for 4 cuts of its faces together."]}}